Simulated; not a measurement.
{"formula": "LiGdP4O12", "space_group": "C2/c", "property": "band gap", "method": {"name": "HSE06, without phonons or spin–orbit coupling", "program": "dft"}, "notes": ["The least direct gap is taken within one spin.", "HSE06's band edges were sought on its k-mesh, at points where the ground state's bands lie at or near their edges, and where its own levels pointed to a narrower gap. So a place that symmetry doesn't fix is usually taken from those bands, and is only rough.", "HSE06 with spin–orbit coupling isn't set up here for magnets.", "Coordinates of k are in the reciprocal axes of the conventional cell.", "The remaining notes are on the crystal's structure and ground state.", "r²SCAN can choose the wrong magnetic order, or give one to a crystal that really has none."], "caution": "The crystal's structure or ground state is in some doubt; see the notes after the results.", "structure": {"cell": {"a": 16.359, "b": 7.04, "c": 9.668, "beta": 126.28}, "sites": [["Li", "4e", 0, 0.2048, 0.25], ["Gd", "4e", 0, 0.7018, 0.25], ["P", "8f", 0.1377, 0.0549, 0.614], ["P", "8f", 0.1471, 0.3464, 0.1973], ["O", "8f", 0.0649, 0.0049, 0.4277], ["O", "8f", 0.0716, 0.41, 0.2269], ["O", "8f", 0.1136, 0.2187, 0.6815], ["O", "8f", 0.1289, 0.3846, 0.03], ["O", "8f", 0.1579, 0.1219, 0.233], ["O", "8f", 0.2445, 0.082, 0.6456]], "relaxed_in": "r²SCAN", "starting_structure": "a calculated one from the Materials Project"}, "values": {"band_gap_eV": 8.08, "gap_type": "indirect, but nearly direct", "valence_top_at": "near k = (0, 0.26, 0)", "conduction_bottom_at": "Γ", "least_direct_gap_eV": 8.1, "least_direct_gap_at": "Γ", "band_gap_with_spin_orbit_eV": null}, "ground_state": {"method": "r²SCAN", "program": "dft", "energy_above_hull_meV_per_atom": 0, "band_gap_eV": 5.32, "magnetic_order": "ferromagnetic", "kind_of_order_is_decided_in_this_method": false}, "notes_on_the_results": {"notes": ["At their nearest, the two edges' k-points lie 0.24 Å⁻¹ apart.", "Both edges belong to the majority spin.", "The remaining notes are on the crystal's structure and ground state.", "The magnetic order is undecided, since the lowest states are too close to rank with confidence."], "on_the_method": {"known_error": "In our tests on 19 crystals other than halides to which it gave over 6 eV, HSE06 missed the measured gap, mostly an edge of absorption, by 0.65 eV on average, and was usually too narrow."}}, "run_times": {"this_property": ["HSE06 single point with band energies (36 atoms, 16 k-points, bands at 5 k-points, spin-polarised): 86 s on 16 vCPUs (AMD EPYC)."]}}